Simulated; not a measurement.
{"formula": "KNaLiBr3", "space_group": "P2_1/m", "property": "spin–orbit splittings at the band edges", "method": {"name": "r²SCAN with spin–orbit coupling", "program": "dft", "known_error": "In our tests on 11 semiconductors with no atom heavier than tellurium, r²SCAN's split-off energies were typically 5% under the measured ones (in Carrier and Wei, arXiv:cond-mat/0403409), while its gaps are usually too narrow, and its spin splittings have had only one test against measurement (Sakano et al., arXiv:1205.3005)."}, "notes": ["The bands, and so the gap, were made self-consistent with spin–orbit coupling, with no atom moved.", "The crystal has an inversion, which with time reversal keeps every level twofold, so no band's spins are split.", "The remaining notes are on the crystal's structure and ground state.", "The gap of a halide in r²SCAN+rVV10 is typically 25 to 35% too narrow, by our tests."], "caution": "Some of these results are doubtful; see the notes after them.", "values": {"r²SCAN_gap_without_the_coupling_eV": 5.07, "r²SCAN_gap_with_the_coupling_eV": 4.94, "valence_top_at": "Γ", "conduction_bottom_at": "Γ", "valence_spin_splitting_meV": 0, "valence_spin_splitting_coefficient_α_eV_Å": 0, "conduction_spin_splitting_meV": 0, "conduction_spin_splitting_coefficient_α_eV_Å": 0}, "structure": {"cell": {"a": 8.733, "b": 4.286, "c": 9.552, "beta": 105.12}, "sites": [["K", "2e", 0.1998, 0.25, 0.2281], ["Na", "2e", 0.6588, 0.25, 0.1327], ["Li", "2e", 0.1015, 0.25, 0.6092], ["Br", "2e", 0.1026, 0.25, 0.8647], ["Br", "2e", 0.5448, 0.25, 0.8205], ["Br", "2e", 0.8043, 0.25, 0.4784]], "relaxed_in": "r²SCAN+rVV10", "starting_structure": "a calculated one from the Alexandria database"}, "ground_state": {"method": "r²SCAN+rVV10", "program": "dft", "energy_above_hull_meV_per_atom": 33, "magnetic_order": "none"}, "notes_on_the_results": {"notes": ["Without the coupling, the valence edge at Γ has three levels within 130 meV. With it, the second pair of levels there lies 68 meV lower than the first, and the third 251 meV lower. The closest fit to one threefold level has a split-off energy of 193 meV. That doesn't count as a value, since without the coupling another level lies only 94 meV beyond them, and may be among those pairs.", "Without the coupling, the conduction edge isn't a threefold level that lies clear of the other bands, so it gets no split-off energy."]}, "run_times": {"this_property": ["r²SCAN single point, 2 runs (12 atoms): 5 s (30 k-points) and 11 s (120 k-points) on 4 vCPUs (AMD EPYC).", "r²SCAN single point with band energies (12 atoms, 30 k-points, bands at 72 k-points): 5 s on 16 vCPUs (AMD EPYC).", "r²SCAN single point with band energies (12 atoms, 30 k-points, bands at 11 k-points): 6 s on 4 vCPUs (AMD EPYC).", "r²SCAN+SOC single point with band energies (12 atoms, 30 k-points, with a search for the band edges over many further k-points): 5 s on 16 vCPUs (AMD EPYC).", "Together these used 4.1 vCPU-minutes."]}}